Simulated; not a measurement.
{"formula": "Bi2TeSeI2", "space_group": "Pm", "property": "Bader charges", "method": {"name": "r²SCAN+rVV10, with Bader's analysis of the density", "program": "our DFT code", "known_error": "In our tests on over 100 crystals, our DFT code's and VASP's mean charges of an element differed by 0.01 e in the median, and by about 0.3 e at most, in perchlorates, where our DFT code's match a calculation with all the electrons."}, "notes": ["Sites are numbered by element in the order of the structure's list, and are given only where an element's atoms differ by 0.05 e or more.", "A Bader charge is not an oxidation state: in a salt it's usually smaller, and in an alloy it also counts how the atoms share the space.", "Our own script averages the atoms' charges, and gives any maximum of the density on a bond between two like atoms of a non-metal or metalloid to those atoms.", "The values leave out spin–orbit coupling.", "The remaining notes are on the crystal's structure and ground state.", "Without spin–orbit coupling, the gap in r²SCAN+rVV10 of a compound of Pb, Bi or Po can be far wider than the real one, as it is in PbTe and Bi₂Te₃.", "With spin–orbit coupling a gap in r²SCAN+rVV10 is usually too narrow, so it needn't be nearer the real one than the gap without."], "values": {"mean_charges_e": {"Bi": 1.02, "Te": -0.43, "Se": -0.7, "I": -0.46}, "charges_of_unlike_sites_e": {"Bi1": 1.06, "Bi2": 0.98}, "mean_basin_volumes_Å3": {"Bi": 25.7, "Te": 43.5, "Se": 37.1, "I": 45.9}}, "structure": {"cell": {"a": 6.876, "b": 4.287, "c": 7.598, "beta": 90.78}, "sites": [["Bi", "1a", 0, 0, 0], ["Bi", "1b", 0.0327, 0.5, 0.4473], ["Te", "1a", 0.2937, 0, 0.2986], ["Se", "1b", 0.7816, 0.5, 0.1493], ["I", "1a", 0.7398, 0, 0.6328], ["I", "1b", 0.2891, 0.5, 0.8162]], "relaxed_in": "r²SCAN+rVV10", "starting_structure": "a calculated one from the Open Quantum Materials Database"}, "ground_state": {"method": "r²SCAN+rVV10", "program": "our DFT code", "energy_above_hull_meV_per_atom": 12, "magnetic_order": "none"}, "run_times": {"this_property": ["Our DFT code, r²SCAN+rVV10 single point with Bader charges (6 atoms, 168 k-points): 68 s on 4 vCPUs (Intel Xeon)."]}}